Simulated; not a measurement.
{"formula": "Li2UCl5", "space_group": "Pmmn", "property": "magnetic ground state among collinear orders", "method": {"name": "r²SCAN+U (U = 1 eV on uranium)", "program": "dft", "known_error": "On oxides and halides of Ce and uranium we have tested it on only two measured magnets, which are too few to give its error."}, "notes": ["The moments are spins alone, and a site's is that within a sphere whose radius is about 0.4 of its atom's shortest bond.", "The values with spin–orbit coupling rest on a further run, with no atom moved and the spins started along c. All the others leave it out. A small change in an actinide's spin doesn't show that the coupling matters little.", "The moments on uranium are the spins alone, without the orbital moment, which opposes the spin and is usually as large or larger. The real moments on uranium, and their order, may be quite different, or they may vanish.", "In our tests on UO₂, CeO₂ and CeF₃, the gap in r²SCAN+U was about 1 to 3 eV too narrow (against the measured gaps in Chen and Kaltsoyannis, J. Phys. Chem. C 126, 11426, 2022; Lukens et al., Chemical Science, 2023; and Itoh et al., Journal of Luminescence, 2009).", "With spin–orbit coupling a gap in r²SCAN+U is usually too narrow, so it needn't be nearer the real one than the gap without."], "caution": "Some of these results are doubtful; see the notes after them.", "structure": {"origin_choice": 2, "cell": {"a": 4.105, "b": 15.063, "c": 6.293}, "sites": [["Li", "4e", 0.25, 0.5849, 0.078], ["U", "2a", 0.25, 0.25, 0.3576], ["Cl", "2b", 0.25, 0.75, 0.9543], ["Cl", "4e", 0.25, 0.0785, 0.1244], ["Cl", "4e", 0.25, 0.6398, 0.447]], "relaxed_in": "r²SCAN+U (U = 1 eV on uranium)", "starting_structure": "a calculated one from the Alexandria database"}, "values": {"magnetic_order": "antiferromagnetic", "kind_of_order_is_decided_in_this_method": true, "net_moment_μB_per_formula_unit": 0.0, "site_moments_μB": {"U": [2.74, -2.74]}, "with_spin_orbit": {"sizes_of_spin_moments_μB": {"U": 2.62}}, "without_it_on_the_same_k_points": {"sizes_of_spin_moments_μB": {"U": 2.74}}, "list_of_orders": [{"order": "the ground state's order (spins opposed in all of the U–U pairs at 4.10 Å, all at 6.29 Å and half at 8.01 Å)", "energy_meV_per_magnetic_atom": -1.9}, {"order": "spins opposed in all of the U–U pairs at 4.10 Å, none at 6.29 Å and half at 8.01 Å", "energy_meV_per_magnetic_atom": -1.8}, {"order": "parallel spins", "energy_meV_per_magnetic_atom": 0}, {"order": "spins opposed in none of the U–U pairs at 4.10 Å, none at 6.29 Å and half at 8.01 Å", "energy_meV_per_magnetic_atom": 0.0}]}, "ground_state": {"method": "r²SCAN+U", "program": "dft", "energy_above_hull_meV_per_atom": 54}, "notes_on_the_results": {"notes": ["By their coarse meshes of k-points, the list's energies can be several meV off.", "Spins are opposed in all of the U–U pairs at 4.10 Å.", "This is the lowest state found from nine collinear starts. The list's distances and energies, per U, are from rougher runs with fewer k-points, on the structure relaxed from parallel spins. With the full k-points, and relaxed only where that promised a gain, this state lies 1.8 meV per U below parallel spins. Relaxing this order promised next to no gain, so its structure is the one to which the parallel start relaxed. The list leaves out further states, from 0.0 up.", "The electrons with a U may settle in several states, and this is the lowest that a search found in this cell."]}}